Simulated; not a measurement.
{"formula": "Na3TbBi2Se6", "space_group": "C2/m", "property": "relaxed structure and formation energy", "method": {"name": "r²SCAN+rVV10", "program": "Our DFT code, and our DFT code for spin–orbit coupling"}, "notes": ["A learned potential took the relaxation's first steps, and DFT finished it. No distortion of lower symmetry was looked for, except any that an order of spins or orbitals brings, so the crystal may be unstable against one.", "The values with spin–orbit coupling rest on a further run, with no atom moved. All the others leave it out. In our tests on four compounds of Pb, formation energies lay 0.12 eV per atom below measured enthalpies on average without the coupling, and 0.03 below with it.", "The hull is built from a list of measured and predicted phases of these elements, in the same method. Most of those were relaxed by a learned potential and then loosely by DFT, which in a few left the potential's cell as it was.", "A label such as Na1 counts that element's sites, in the structure's order.", "Our list of phases has no other structure of this formula, so none was compared.", "Tb is calculated as trivalent, with its 4f electrons held in the core, so their moment and levels are left out. Its PAW file is pslibrary's, regenerated with an added f projector that was set by agreement with VASP.", "Without spin–orbit coupling, the gap in r²SCAN+rVV10 of a compound of Pb, Bi or Po can be far wider than the real one, as it is in PbTe and Bi₂Te₃.", "With spin–orbit coupling a gap in r²SCAN+rVV10 is usually too narrow, so it needn't be nearer the real one than the gap without."], "structure": {"cell": {"a": 7.222, "b": 12.508, "c": 7.324, "beta": 109.2}, "sites": [["Na", "2a", 0, 0, 0], ["Na", "4g", 0, 0.3282, 0], ["Tb", "2d", 0, 0.5, 0.5], ["Bi", "4h", 0, 0.1661, 0.5], ["Se", "4i", 0.2523, 0, 0.7398], ["Se", "8j", 0.2432, 0.3362, 0.7385]], "relaxed_in": "r²SCAN+rVV10", "before_relaxation": {"source": "a calculated one from the Alexandria database", "space_group": "C2/m", "cell": {"a": 7.307, "b": 12.661, "c": 7.47, "beta": 109.03}, "sites": [["Na", "2a", 0, 0, 0], ["Na", "4g", 0, 0.3277, 0], ["Tb", "2d", 0, 0.5, 0.5], ["Bi", "4h", 0, 0.1659, 0.5], ["Se", "4i", 0.2512, 0, 0.7359], ["Se", "8j", 0.2418, 0.3363, 0.7345]]}}, "values": {"formation_energy_eV_per_atom": -1.234, "energy_above_hull_meV_per_atom": 2, "band_gap_eV": 2.15, "gap_is_direct": false, "least_direct_gap_eV": 2.39, "density_g_per_cm3": 5.95, "volume_Å3_per_atom": 26.03, "magnetic_order_without_4f_moments": "none", "formation_energy_with_spin_orbit_eV_per_atom": -1.18, "band_gap_with_spin_orbit_eV": 1.52, "least_direct_gap_with_spin_orbit_eV": 1.77, "dimensions_of_bonding": 3, "is_polar": false, "nearest_neighbours_Å": {"Tb–Se": 2.88, "Bi–Se": 2.93, "Na–Se": 3.0}, "neighbours": {"Na1": "6 Se (4 at 3.00 and 2 at 3.04 Å) [NaSe₆ octahedron, angles 86 to 94°]", "Na2": "6 Se (4 at 3.00 and 2 at 3.03 Å) [NaSe₆ octahedron, angles 86 to 94°]", "Tb": "6 Se (4 at 2.88 and 2 at 2.89 Å) [TbSe₆ octahedron]", "Bi": "6 Se (2 at 2.93 and 4 at 2.94 Å) [BiSe₆ octahedron]", "Se1": "1 Tb at 2.89 Å, 2 Bi at 2.93 Å and 3 Na (2 at 3.03 and 1 at 3.04 Å)", "Se2": "1 Tb at 2.88 Å, 2 Bi at 2.94 Å and 3 Na at 3.00 Å"}, "lowest_mixture_of_other_formulas": [{"formula": "NaBiSe2", "space_group": "R-3m", "share_of_atoms": 0.667, "formation_energy_eV_per_atom": -0.859, "structure_is_from": "the Materials Project"}, {"formula": "NaTbSe2", "space_group": "R-3m", "share_of_atoms": 0.333, "formation_energy_eV_per_atom": -1.99, "structure_is_from": "the Materials Project"}], "energy_above_that_mixture_meV_per_atom": 2}, "notes_on_the_results": {"notes": ["Through its 6 Se, each Na shares edges with 6 Na, 2 Tb and 4 Bi, and corners with 2 Tb and 4 Bi. Through its 6 Se, Tb shares edges with 6 Na and 6 Bi, and corners with 6 Na. Through its 6 Se, Bi shares edges with 6 Na, 3 Tb and 3 Bi, and corners with 6 Na.", "The formation energy is relative to bcc Na, hcp Tb (with weak ferromagnetic 5d moments in r²SCAN+rVV10; another order or stacking of that metal may lie slightly lower), rhombohedral Bi and trigonal Se.", "Formation energies here have false steps from one lanthanide to the next. The energy above the hull mostly cancels these steps. These calculations overstate the lanthanides' contraction. In our r²SCAN tests against measured cells, insulators' volumes were typically 2% too large with Pr or Nd and 1 to 2% too small with Dy to Tm, against 0.5% too large with Y, La or Lu.", "No moments survive from a start with parallel spins.", "The band gap is indirect, from the zone-boundary point k = (0, 1, 0) to a point near k = (0.01, 0, 0.27). The least direct gap lies at the zone-boundary point k = (0, 0, 0.5). Here k is in the reciprocal axes of the conventional cell.", "The earlier builds can't add it with PAW files that hold 4f electrons in the core. The two runs' gaps are 1.52 eV with the coupling and 2.14 eV without it, and the gap that is given adds that change to the ground state's own."], "on_the_method": {"known_error": "On compounds with a large volume per atom in our tests, it missed measured formation enthalpies by 0.06 eV per atom and volumes by 1.7% on average. Its competing phases and elements may have used any of our builds. Put on one zero, their energies agreed within 0.13 meV per atom in nine of ten, but about one magnetic run in fifty ended in another state."}}, "run_times": {"relaxation_and_ground_state": ["The learned potential PET-OMat, first guess at the structure, which DFT may not use (12 atoms): 11 s on 4 vCPUs (AMD EPYC).", "Our DFT code, r²SCAN+rVV10 single point (12 atoms, 40 k-points, spin-polarised): 50 s on 4 vCPUs (Intel Xeon).", "Our DFT code, r²SCAN+rVV10 single point (12 atoms, 5×5×5 k-mesh): 9 s on 16 vCPUs (Intel Xeon).", "Our DFT code, r²SCAN+rVV10 relaxation (12 atoms, 40 k-points, 5 steps): 10 s on 16 vCPUs (Intel Xeon).", "Our DFT code, r²SCAN+rVV10 single point with band energies (12 atoms, 32 k-points, bands at 80 k-points): 16 s on 16 vCPUs (Intel Xeon).", "Our DFT code, r²SCAN+rVV10 single point with band energies (12 atoms, 32 k-points, bands at 27 k-points): 32 s on 4 vCPUs (Intel Xeon).", "Our DFT code, r²SCAN+rVV10 single point with band energies (12 atoms, 3×3×3 k-mesh, bands at 10 k-points): 11 s on 4 vCPUs (AMD EPYC).", "Our DFT code, r²SCAN+rVV10+SOC single point with band energies (12 atoms, 3×3×3 k-mesh, bands at 10 k-points, with a search for the band edges over many further k-points): 1.9 min on 4 vCPUs (Intel Xeon).", "Together these used 24 vCPU-minutes."]}}